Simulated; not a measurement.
{"formula": "LaEuTe4", "space_group": "P4mm", "property": "electric field gradients and quadrupole couplings", "method": {"name": "r²SCAN+rVV10", "program": "dft", "known_error": "In our tests on 74 crystals, none a known magnet or with a U, 83 quadrupole couplings lay typically 10% from the measured ones, but small ones can be far off, and in four salts with nearly degenerate d orbitals Fe's Mössbauer splittings were mostly 1.6 to 3 times too large."}, "notes": ["The gradients are for atoms at rest. Vzz is the tensor's principal value of largest size. A coupling is the size of eQVzz/h, for the isotope's tabulated quadrupole moment Q (Stone, IAEA, INDC(NDS)-0833, 2021). A site's number counts its element's sites in the structure's order.", "Spin–orbit coupling is left out, which can move the gradients at and beside Eu and Te. In our tests it moved some heavy elements' by next to nothing, and Bi's in Bi₂Se₃ by over half.", "We haven't compared a gradient at Eu with measurement, so the known error doesn't cover it.", "The gradients are those of the magnetic state, whose order, uneven filling of the orbitals or slight distortion can give a site a gradient or an asymmetry that the structure's symmetry forbids. Where it makes a site's atoms differ, the largest is given. An NQR line leaves out the hyperfine field of that order, which would split it.", "The remaining notes are on the crystal's structure and ground state.", "r²SCAN puts Eu's filled 4f levels too high, which narrows the gap of a compound of divalent Eu or closes it, and its volume can be 5% too small."], "caution": "Some of these results are doubtful; see the notes after them.", "structure": {"cell": {"a": 4.473, "c": 9.425}, "sites": [["La", "1a", 0, 0, 0], ["Eu", "1b", 0.5, 0.5, 0.4328], ["Te", "1a", 0, 0, 0.3508], ["Te", "1b", 0.5, 0.5, 0.0853], ["Te", "2c", 0.5, 0, 0.7206]], "relaxed_in": "r²SCAN+rVV10", "starting_structure": "a guess, made by putting other elements into another crystal's structure, and relaxing or resizing it with learned potentials"}, "values": {"sites": {"La": {"Vzz_1e21_V_per_m2": 0.84, "asymmetry": 0.0, "Vzz_axis": "along c (towards a neighbouring Te)", "isotope": "139La", "quadrupole_coupling_size_MHz": 4.18, "highest_NQR_line_MHz": 0.896}, "Eu": {"Vzz_1e21_V_per_m2": 4.23, "asymmetry": 0.0, "isotope": "151Eu", "quadrupole_coupling_size_MHz": 92.3, "highest_NQR_line_MHz": 27.7}, "Te1": {"Vzz_1e21_V_per_m2": 1.37, "asymmetry": 0.0}, "Te2": {"Vzz_1e21_V_per_m2": -8.04, "asymmetry": 0.0}, "Te3": {"Vzz_1e21_V_per_m2": -47.9, "asymmetry": 0.03}}}, "ground_state": {"method": "r²SCAN+rVV10", "program": "dft", "energy_above_hull_meV_per_atom": 0, "magnetic_order": "ferromagnetic", "kind_of_order_is_decided_in_this_method": false}, "notes_on_the_results": {"notes": ["At Eu, Te1, Te2 and Te3, a coarser mesh of k-points may change the gradient by up to a quarter, or by 0.04 × 10²¹ V/m² where it is small.", "The remaining notes are on the crystal's structure and ground state.", "The magnetic order is undecided, since the lowest states are too close to rank with confidence.", "r²SCAN+rVV10 can choose the wrong magnetic order in a metal."]}, "run_times": {"this_property": ["r²SCAN+rVV10 single point with electric field gradients, 2 runs (6 atoms, spin-polarised): 2.0 min (980 k-points) and 2.8 min (1,944 k-points) on 16 vCPUs (Intel Xeon)."]}}